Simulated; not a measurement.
{"formula": "IrNb9S20", "space_group": "P-1", "property": "relaxed structure and formation energy", "method": {"name": "r²SCAN+rVV10", "program": "dft", "known_error": "On layered crystals in our tests, it missed measured formation enthalpies by 0.08 eV per atom and volumes by 1.9% on average. Its competing phases and elements may have used any of our builds. Put on one zero, their energies agreed within 0.13 meV per atom in nine of ten, but about one magnetic run in fifty ended in another state."}, "notes": ["A learned potential took the relaxation's first steps, and DFT finished it. No distortion of lower symmetry was looked for, except any that an order of spins or orbitals brings, so the crystal may be unstable against one.", "The values with spin–orbit coupling rest on a further run, with no atom moved. All the others leave it out.", "The hull is built from a list of measured and predicted phases of these elements, in the same method. Most of those were relaxed by a learned potential and then loosely by DFT, which in a few left the potential's cell as it was.", "In our tests the cohesive energies of 22 transition metals missed by 0.4 eV per atom on average, and a compound carries its elements' errors in proportion.", "The states at the Fermi level are averaged over about 0.1 eV.", "A label such as Nb1 counts that element's sites, in the structure's order.", "The formation energy is relative to fcc Ir, bcc Nb and orthorhombic S₈.", "Our list of phases has no other structure of this formula, so none was compared.", "This is the lowest state found from eight collinear starts."], "caution": "Some of these results are doubtful; see the notes after them.", "values": {"formation_energy_eV_per_atom": -1.11, "energy_above_hull_meV_per_atom": 52, "cohesive_energy_eV_per_atom": 5.45, "band_gap_eV": 0.0, "states_at_fermi_level_per_eV_per_atom": 0.31, "unenhanced_sommerfeld_coefficient_mJ_per_K2_per_mol_of_atoms": 0.74, "density_g_per_cm3": 4.7, "volume_Å3_per_atom": 19.65, "magnetic_order": "none", "kind_of_order_is_decided_in_this_method": false, "formation_energy_with_spin_orbit_eV_per_atom": -1.11, "band_gap_with_spin_orbit_eV": 0.0, "states_at_fermi_level_with_spin_orbit_per_eV_per_atom": 0.32, "dimensions_of_bonding": 2, "is_polar": false, "nearest_neighbours_Å": {"Nb–S": 2.34, "Ir–S": 2.4}, "neighbours": {"Ir": "6 S (2 at 2.40 and 4 at 2.42 Å) and 2 Nb at 3.07 Å [IrS₆ octahedron, angles 82 to 98°]", "Nb1, Nb4 and Nb5": "6 S at 2.34 to 2.63 Å and 2 Nb at 3.18 to 3.26 Å [NbS₆ octahedron, uneven bonds, angles 79 to 103°]", "Nb2": "6 S at 2.35 to 2.63 Å, 1 Ir at 3.07 Å and 1 Nb at 3.18 Å [NbS₆ octahedron, uneven bonds, angles 79 to 102°]", "Nb3": "6 S at 2.42 to 2.60 Å and 3 Nb (1 at 3.10 and 2 at 3.26 Å) [NbS₆ octahedron, angles 82 to 101°]", "S1 and S7": "3 Nb at 2.34 to 2.63 Å", "S2, S3, S8 and S9": "3 Nb at 2.39 to 2.56 Å", "S4": "2 Nb at 2.35 and 2.63 Å and 1 Ir at 2.40 Å", "S5 and S6": "2 Nb at 2.37 to 2.57 Å and 1 Ir at 2.42 Å", "S10": "3 Nb (1 at 2.42, 1 at 2.50 and 1 at 2.55 Å)"}, "lowest_mixture_of_other_formulas": [{"formula": "NbS2", "space_group": "P6_3/mmc", "share_of_atoms": 0.8, "formation_energy_eV_per_atom": -1.225, "structure_is_from": "the Materials Project"}, {"formula": "NbIrS4", "space_group": "Pmn2_1", "share_of_atoms": 0.2, "formation_energy_eV_per_atom": -0.906, "structure_is_by_analogy": true}], "energy_above_that_mixture_meV_per_atom": 52}, "structure": {"cell": {"a": 6.789, "b": 9.057, "c": 10.656, "alpha": 76.78, "beta": 81.26, "gamma": 67.94}, "sites": [["Ir", "1a", 0, 0, 0], ["Nb", "1d", 0.5, 0, 0], ["Nb", "2i", 0.1024, 0.1802, 0.1782], ["Nb", "2i", 0.1919, 0.4101, 0.4133], ["Nb", "2i", 0.292, 0.6018, 0.6054], ["Nb", "2i", 0.428, 0.7893, 0.7776], ["S", "2i", 0.0455, 0.526, 0.7684], ["S", "2i", 0.0466, 0.6941, 0.4275], ["S", "2i", 0.1477, 0.8869, 0.6312], ["S", "2i", 0.162, 0.7233, 0.9699], ["S", "2i", 0.2492, 0.9013, 0.1665], ["S", "2i", 0.2495, 0.0735, 0.8339], ["S", "2i", 0.3359, 0.1147, 0.3706], ["S", "2i", 0.3467, 0.2861, 0.0337], ["S", "2i", 0.4421, 0.4926, 0.2321], ["S", "2i", 0.4531, 0.3142, 0.5724]], "relaxed_in": "r²SCAN+rVV10", "before_relaxation": {"source": "a calculated one from the Materials Project", "space_group": "P-1", "cell": {"a": 6.819, "b": 9.366, "c": 11, "alpha": 80.99, "beta": 81.34, "gamma": 68.98}, "sites": [["Ir", "1a", 0, 0, 0], ["Nb", "1d", 0.5, 0, 0], ["Nb", "2i", 0.0973, 0.1832, 0.1806], ["Nb", "2i", 0.1916, 0.4108, 0.4128], ["Nb", "2i", 0.2926, 0.5984, 0.603], ["Nb", "2i", 0.4305, 0.7855, 0.7774], ["S", "2i", 0.0434, 0.5333, 0.7611], ["S", "2i", 0.0495, 0.6858, 0.4347], ["S", "2i", 0.1544, 0.8764, 0.6376], ["S", "2i", 0.1594, 0.733, 0.9626], ["S", "2i", 0.2434, 0.9128, 0.1593], ["S", "2i", 0.2541, 0.0624, 0.8413], ["S", "2i", 0.3302, 0.1256, 0.364], ["S", "2i", 0.3501, 0.2755, 0.0418], ["S", "2i", 0.4454, 0.4851, 0.2403], ["S", "2i", 0.4489, 0.3225, 0.5642]]}}, "notes_on_the_results": {"notes": ["Through its 6 S, Ir shares edges with 6 Nb. Through its 6 S, Nb1 shares edges with 2 Ir and 4 Nb. Through their 6 S, Nb2 and Nb5 each share edges with 1 Ir and 5 Nb. Through their 6 S, Nb3 and Nb4 each share edges with 6 Nb.", "The strongest bonds, judged by their lengths, form layers, and the shortest contact between those is S–S at 3.37 Å.", "The magnetic order is undecided, since the lowest states are too close to rank with confidence. One of them has a net moment of 0.4 μB per formula unit, and the values are for another."]}, "run_times": {"relaxation_and_ground_state": ["The learned potential PET-MAD, first guess at the structure, which DFT may not use (30 atoms): 18 s on 4 vCPUs (Intel Xeon).", "r²SCAN+rVV10 single point, 13 runs: from 15 s (30 atoms, 72 k-points, light settings) to 4.0 min (60 atoms, 36 k-points, spin-polarised, light settings) on 16 vCPUs (AMD EPYC), summing to 11 min.", "r²SCAN+rVV10 relaxation, 2 runs (30 atoms): 67 s (72 k-points, 10 steps) and 3.3 min (420 k-points, 7 steps) on 16 vCPUs (AMD EPYC).", "r²SCAN+rVV10 single point with band energies (30 atoms, 90 k-points, bands at 247 k-points): 68 s on 16 vCPUs (AMD EPYC).", "r²SCAN+rVV10 single point with density of states (30 atoms, 40 k-points, 320-point k-mesh for the density of states): 31 s on 16 vCPUs (AMD EPYC).", "r²SCAN+rVV10+SOC single point with density of states (30 atoms, 40 k-points, 320-point k-mesh for the density of states): 2.6 min on 16 vCPUs (AMD EPYC).", "Together these used 5.2 vCPU-hours."]}}